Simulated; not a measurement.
{"formula": "Ba2MgZn4In3", "space_group": "P-4m2", "property": "optical response and colour of a metal", "method": {"name": "r²SCAN", "program": "dft", "known_error": "In our tests on 21 metals, its reflectance near 633 nm missed the measured one by 4 percentage points in the median, but by 19 to 28 in copper, TiN and AuAl₂, and in an earlier test by 38 in VN."}, "notes": ["The spectrum is that of independent particles, without local fields or spin–orbit coupling. The free electrons' damping isn't calculated, but taken as 0.1 eV. The transitions between bands are smeared by 0.1 eV, and their lifetimes, which would smooth peaks and dips, are left out.", "A reflectance is a flat surface's at normal incidence, and the colour is that of its mirror reflection in daylight. They and ε are means over polarisations. The film is free-standing and has that mean ε, and the sunlight is AM1.5G. The sphere is far smaller than the wavelength, and a value for a range is a mean over photon energy. The dip is the lowest clear local minimum from 390 to 750 nm, and its place is only rough.", "The lowest plasmon is taken as the first energy at which ε₁ rises through zero with an ε₂ under 2, or under 5 if that zero is sharp. The strongest peak of energy loss can lie far higher. Over 8 eV ε₁ often grazes zero, so the plasmon can be many eV wide, and another zero could have counted. Its energy hasn't been tested against measurement."], "structure": {"cell": {"a": 4.724, "c": 11.455}, "sites": [["Ba", "2g", 0, 0.5, 0.2587], ["Mg", "1a", 0, 0, 0], ["Zn", "1c", 0.5, 0.5, 0.5], ["Zn", "1d", 0, 0, 0.5], ["Zn", "2g", 0, 0.5, 0.8667], ["In", "1b", 0.5, 0.5, 0], ["In", "2g", 0, 0.5, 0.626]], "relaxed_in": "r²SCAN", "starting_structure": "a calculated one from the Alexandria database"}, "values": {"unscreened_plasma_energy_of_free_electrons_eV": 4.5, "least_unscreened_plasma_energy_over_polarisations_eV": 4.17, "polarisation_of_plasmon_and_onset": "across c", "lowest_plasmon_eV": 10.45, "interband_onset_eV": null, "reflectance_percent": {"450 nm": 55, "550 nm": 56, "633 nm": 55, "650 nm": 55}, "permittivity_at_633_nm": {"ε1": -1.9, "ε2": 20}, "dip_in_reflectance": {"wavelength_nm": 480, "reflectance_percent": 53}, "interband_ε2": {"0.5 eV": 48, "0.75 eV": 33, "1 eV": 25, "1.25 eV": 21, "1.5 eV": 18, "2 eV": 20, "3 eV": 12, "5 eV": 4.1}, "plasmonic_quality_−ε1/ε2_at_633_nm": 0.1, "colour_CIELAB": {"L*": 79, "a*": 0, "b*": 0, "C*": 0}, "sunlight_absorbed_by_an_opaque_piece_percent": 39, "daylight_through_a_10_nm_film_percent": 25, "width_of_hyperbolic_range_eV": 0.0, "absorption_of_a_small_sphere_in_water_um2_per_um3": {"400 to 700 nm": 17, "700 to 1350 nm": 6.7}, "mean_interband_ε2_from_800_to_2500_nm": 27}, "ground_state": {"method": "r²SCAN", "program": "dft", "energy_above_hull_meV_per_atom": 68, "magnetic_order": "none"}, "notes_on_the_results": {"notes": ["The free electrons' plasma energy is 4.50 eV (4.6 across c and 4.2 along c). The plasmon is given for light polarised across c, where the crystal conducts best. That polarisation's ε₁ first rises through zero at 1.64 eV, but with an ε₂ of 20 that is too damped to count as a plasmon. The lowest zero that is sharp, or has little loss, is the plasmon at 10.45 eV.", "For light polarised across c, the ε₂ of the transitions between bands is already over 1 at 0.3 eV, the lowest energy that is looked at, so no onset is given. A clear window, in which it stays under 1 just above the plasmon, is looked for only where the plasmon lies under 5 eV.", "At 633 nm, by axis, ε is −2.0 + 25i across c and −1.8 + 11i along c. Depending on the polarisation, it reflects 59% across c and 47% along c, a contrast of 11 points by the unrounded values.", "The absorption of a small sphere of it in water has no strong, clear peak between 0.5 and 5 eV, but rises to 127 μm² per μm³ by 5 eV. The sphere's plasmon needs ε₁ near −3.5 and a small ε₂.", "From 1.65 eV to 1.90 eV, ε₁ is negative for one polarisation and positive for another, and that is the widest of several such stretches. But to count as hyperbolic it has to be larger in size than ε₂ in both, and no such range is 0.05 eV wide. Within that stretch it comes nearest at 1.76 eV, where ε is 3.0 + 21i across c and −5.0 + 12i along c."]}, "run_times": {"this_property": ["r²SCAN single point with independent-particle optics (10 atoms, 256 k-points, 128-point k-mesh for the optics, 142 bands, k·p interpolation between the k-points): 2.0 min on 4 vCPUs (AMD EPYC)."]}}